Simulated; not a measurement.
{"formula": "Ca2La3Sb3", "space_group": "P6_3/mcm", "property": "plasma frequency and Fermi velocity", "method": {"name": "r²SCAN+rVV10", "program": "The DFT code and BoltzTraP2 26.3.1", "known_error": "In our tests on 28 metals, its plasma frequencies missed the measured ones by 13% in the median and were mostly too high, most of all in the magnets Fe and FeSn, at 1.7 and 2.6 times the measured."}, "notes": ["BoltzTraP2 interpolated the bands from 112 irreducible k-points. The sums over the Fermi surface are at 300 K, without spin–orbit coupling. The plasma frequency is Drude's, unscreened. All electrons are taken to have one mean free path λ, which isn't calculated. Correlations that make electrons heavier are left out.", "These are the figures of the magnetic order that is given, and can change much with that order.", "The remaining notes are on the crystal's structure and ground state.", "r²SCAN+rVV10 can give a metal moments that are too large, or that the real one lacks, and can choose the wrong order."], "values": {"plasma_frequency_eV": 1.5, "rms_fermi_velocity_1e5_m_per_s": 2.79, "resistivity_times_mean_free_path_1e-16_ohm_m2": 67.5, "lowest_plasma_frequency_eV": 1.24, "highest_plasma_frequency_eV": 1.91, "resistivity_times_mean_free_path_along_best_axis_1e-16_ohm_m2": 45.9, "resistivity_times_mean_free_path_along_worst_axis_1e-16_ohm_m2": 88.1, "spin_polarisation_of_current_percent": 33}, "structure": {"cell": {"a": 9.337, "c": 6.698}, "sites": [["Ca", "4d", "1/3", "2/3", 0], ["La", "6g", 0.2498, 0, 0.25], ["Sb", "6g", 0.6083, 0, 0.25]], "relaxed_in": "r²SCAN+rVV10", "starting_structure": "a calculated one from the Alexandria database"}, "ground_state": {"method": "r²SCAN+rVV10", "program": "dft", "energy_above_hull_meV_per_atom": 58, "magnetic_order": "ferromagnetic"}, "notes_on_the_results": {"notes": ["The plasma frequency is 1.24 eV in the ab plane and 1.91 along c, with a root mean square of 1.50.", "The resistivity times λ is 88.1 × 10⁻¹⁶ Ω m² in the ab plane and 45.9 along c, with a harmonic mean of 67.5.", "The mean plasma frequency is 1.22 eV for the majority spin and 0.87 eV for the minority spin, which add in squares. In these sums the two spins have 0.25 and 0.09 states per eV and atom, with root-mean-square velocities of 2.66 and 3.12 × 10⁵ m/s. With one relaxation time, the current's spin polarisation is 33%, in favour of the majority spin."]}, "run_times": {"this_property": ["r²SCAN+rVV10 single point with band energies, 5 runs (16 atoms, 288 k-points, spin-polarised): from 39 s (bands at 20 k-points) to 2.1 min (bands at 320 k-points) on 16 vCPUs (AMD EPYC), summing to 6.4 min.", "BoltzTraP2, band interpolation and Boltzmann transport, 3 runs (16 atoms): from 4 s (16 bands, 20 irreducible k-points) to 6 s (17 bands, 112 irreducible k-points) on 4 vCPUs (AMD EPYC), summing to 15 s.", "Together these used 1.7 vCPU-hours."]}}